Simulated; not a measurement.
{"formula": "TeO2", "space_group": "P2_12_12_1", "property": "point defect", "of": {"defect": "Sb on Te's site"}, "method": {"name": "HSE06 supercell at one k-point, with the atoms held where r²SCAN left them after a search in PBEsol, and corrected for its size", "program": "VASP 6.6.1, with our DFT code for the band gap and the permittivities, and pydefect 0.10.1 for the correction", "known_error": "Twenty donors' levels were 0.13 eV from measured ones on average, but the eight deeper than 0.1 eV were 0.3 off and the worst 1.2; it binds localised holes less deeply than our study in r²SCAN, by up to 2 eV in the widest gaps."}, "notes": ["Charges from +1 to −1 were calculated, in a supercell of 48 atoms whose images lie 9.8 Å apart. There, at one mean-value k-point, away from Γ, VASP relaxed eight defect structures with PBEsol, and then, with r²SCAN, the best at each charge that the defect held. A relaxation stops, often at its first step in the second functional, once it is predicted to gain under 4 meV more in the first or 8 meV in the second, and that gain is counted. One that runs out of steps may have up to 50 meV left. The size correction (after Kumagai and Oba) uses a static permittivity of 11 to 22 by axis.", "Only the nearest neighbours are listed, so longer bonds may be left out.", "The remaining notes are on the crystal's structure and ground state.", "The gap in r²SCAN is typically 20 to 30% too narrow, by our tests.", "With spin–orbit coupling a gap in r²SCAN is usually too narrow, so it needn't be nearer the real one than the gap without."], "caution": "Some of these results are doubtful; see the notes after them.", "structure": {"cell": {"a": 4.433, "b": 4.882, "c": 8.785}, "sites": [["Te", "4a", 0.1184, 0.0321, 0.3975], ["O", "4a", 0.1712, 0.2464, 0.2246], ["O", "4a", 0.2252, 0.3572, 0.5397]], "relaxed_in": "r²SCAN", "starting_structure": "a measured one from the Crystallography Open Database"}, "values": {"host_band_gap_eV": 4.25, "stable_charges": [1, -1], "further_charges_may_be_stable": true, "transition_levels": [{"charges": "+1/-1", "above_valence_band_eV": 1.17, "below_conduction_band_eV": 3.08}]}, "ground_state": {"method": "r²SCAN", "program": "our DFT code", "energy_above_hull_meV_per_atom": 0, "magnetic_order": "none"}, "notes_on_the_results": {"notes": ["VASP then ran HSE06 on four of the defect's structures and on the perfect cell, with the atoms held. Those are the states that were stable in r²SCAN or might become so, and the hybrid hasn't tested any other charge. The valence-band top is the perfect cell's highest level, moved by r²SCAN's step from its k-point to the true top, and the gap of 4.2 eV is HSE06's by our DFT code. These values leave out spin–orbit coupling, which narrows the ground state's gap by 0.13 eV.", "As the Fermi level rises through the gap, the defect's charge goes from +1 to −1. (+1/−1) lies 1.17 eV above the valence-band top and 3.08 eV below the conduction-band bottom. It takes more than one electron at once, but there the charge 0 lies 0.08 eV higher, so near that a negative U isn't shown.", "Counting from the valence-band top, the study from r²SCAN's energies, in the same gap, has (+1/0) unsettled at 0.95 eV; (0/−1) at 1.19 eV. That study's energy at a charge of 0 isn't plain r²SCAN's, whose self-interaction tends to spread a carrier. The trapped hole's energy is taken from its orbital, as calculated in the same structure without that carrier.", "At a charge of −1, it has 4 O at 1.95 to 2.26 Å, where Te had 4 O at 1.86 to 2.18 Å. At a charge of +1, it has 5 O at 1.87 to 2.20 Å, where Te had 4 O at 1.86 to 2.18 Å, and lies 0.5 Å off the site, and one O atom has moved 1.3 Å off its site.", "With self-interaction taken out, the study in r²SCAN traps a hole 1.19 eV from the valence-band top, at a charge of 0. Methods can differ by half an eV or more on such a carrier, even on one structure.", "HSE06 often makes so wide a gap too narrow, by a few tenths of an eV or, in the widest, by over 2 eV, so levels may lie further from one edge or both than is given, and one just inside the true gap may be missed."]}, "run_times": {"this_property": ["Our DFT code, r²SCAN single point (12 atoms, 48 k-points): 8 s on 4 vCPUs (AMD EPYC).", "Our DFT code, HSE06 single point with band energies (12 atoms, 32 k-points, bands at 4 k-points): 43 s on 16 vCPUs (AMD EPYC).", "Our DFT code, r²SCAN single point with band energies (12 atoms, 108 k-points, bands at 4 k-points): 9 s on 4 vCPUs (AMD EPYC).", "Our DFT code, r²SCAN DFPT Γ-point phonons, permittivity and Born charges with their ground state (12 atoms, 48 k-points, further k-points of its own for the field's response): 21 s on 16 vCPUs (AMD EPYC).", "pydefect, finite-size charge corrections, 16 runs: 2 to 3 s each on 4 vCPUs, summing to 37 s.", "Its runs, timed or not, include those on the perfect crystal, and the semilocal search for the defect's structures."]}}